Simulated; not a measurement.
{"formula": "MgAl2O4", "space_group": "Fd-3m", "property": "a dopant's or impurity's charge states, levels and formation energy", "of": {"defect": "Ni on Al's site"}, "series": ["Guests on Al's site in MgAl2O4 (Fd-3m)", "Ni on Al's site in different crystals"], "results": {"r²SCAN": {"method": {"name": "r²SCAN supercell at one k-point, searched from several starting structures in PBEsol, corrected for its size, and set against HSE06's band edges, with the energies of the states that are stable or nearly so from a larger supercell of 182 atoms", "program": "VASP 6.6.1 for the supercells and the alignment of the band edges, and our DFT code for the host's permittivities, gap in HSE06 and competing phases, with our own scripts for the search, the relaxations and the size correction", "known_error": "As it's run here, against 45 measured levels of 3d metals on a site (19 in Si or Ge), this method was 0.21 eV off on average, or 17% of the gap (101% at worst), and mostly too high, where guessing mid-gap is 24% off. Any that it didn't find in the gap (8) count as at its edge. That missed our pass mark, since it often mistook the change from one guest to another. As it's run here, 30 levels of 3d metals were 0.19 eV from measured ones on average, or 22% of their mean depth, and mostly too high. Any that it didn't find in the gap (1) count as at its edge. The tests of the method as it's run here weren't blind: the calculation, and our rules for which values count, were refined after results on those cases had been seen, though nothing was fitted to them. With earlier builds and no larger supercell, a blind test passed our mark on 28 levels of Ti to Cu, nearly all in tetrahedral semiconductors, whose depths were 0.18 eV from measured ones on average (21% of the mean depth), though both in gaps of over 3.5 eV were 0.8 eV too high. Formation energies were checked only for 8 interstitial 3d metals in Si, and were 0.43 eV (16%) from measured ones on average, and mostly too low.", "formation_energies": "They are VASP's, all lowered by 0.12 eV, which is our DFT code's difference from it on single points at a charge of −1, each with its own elements. That is because VASP's PAW files here are lighter."}, "values": {"host_band_gap_in_HSE06_eV": 7.18, "stable_charges": [1, 0, -1], "further_charges_may_be_stable": true, "transition_levels": [{"charges": "+1/0", "above_valence_band_eV": 2.32, "below_conduction_band_eV": 4.86}, {"charges": "0/-1", "above_valence_band_eV": 3.09, "below_conduction_band_eV": 4.09}], "formation_energy_with_fermi_level_at_valence_band_top_eV": {"+1": -1.92, "0": 0.4, "-1": 3.49, "-2": 10.74}, "formation_energy_with_fermi_level_in_mid_gap_eV": null, "growth_for_these_energies": {"favours_the_defect": "most", "chemical_potentials_from_elements_at_0_K_eV": {"Ni": -1.34, "Al": -6.75}, "in_equilibrium_with": ["O₂ gas at 1000 K and 1 bar", "solid MgNi₃O₄ from our own calculations", "solid Mg₃NiO₄ from the Materials Project"]}, "unpaired_electrons": {"+1": 0, "0": 1, "-1": 2}, "capture_of_a_carrier": {"charge_before": 0, "captures": "electron", "zero_phonon_line_eV": 4.09, "relaxation_energy_eV": 1.34, "mean_phonon_energy_meV": 79, "huang_rhys_factor": 16.9, "classical_barrier_to_nonradiative_capture_eV": 1.41, "emission_peak_if_radiative_eV": 2.75, "emission_width_at_300_K_eV": 0.8}}, "bader_charges": {"method": "Bader's partition of r²SCAN's density in our DFT code, on VASP's structures and spins, in units of e. They are usually much smaller than formal charges.", "by_the_cell's_charge": {"+1": {"guest": 1.56, "atom_that_it_replaces": 2.59, "nearest_neighbours": [{"element": "O", "count": 6, "mean_charge": -1.43, "in_the_perfect_crystal": -1.73}]}, "0": {"guest": 1.44, "atom_that_it_replaces": 2.59, "nearest_neighbours": [{"element": "O", "count": 6, "mean_charge": -1.55, "in_the_perfect_crystal": -1.73}]}, "−1": {"guest": 1.25, "atom_that_it_replaces": 2.59, "nearest_neighbours": [{"element": "O", "count": 6, "mean_charge": -1.65, "in_the_perfect_crystal": -1.73}]}}}, "second_code": {"method": "Our DFT code repeated the stable states in r²SCAN as single points on VASP's structures and spins, with its own PAW files and its own energies of the elements. It then searched each for a lower electronic state, with the spin free and the atoms held. The structures, the band edges, any change in a larger supercell and any hydrogen-like estimate are taken from the first calculation, so those aren't checked.", "levels_above_valence_band": {"(+1/0)": {"VASP_eV": 2.32, "dft_eV": 2.37, "difference_as_percent_of_the_gap": 0.7}, "(0/−1)": {"VASP_eV": 3.09, "dft_eV": 3.13, "difference_as_percent_of_the_gap": 0.5}}, "search_by_charge": {"+1": "It found no state more than 0.05 eV lower.", "0": "It found no state more than 0.05 eV lower.", "−1": "It found no state more than 0.05 eV lower."}}, "g0w0": {"method": "Our DFT code ran G₀W₀ from r²SCAN, without spin–orbit coupling, on the host's own cell, with a k-mesh of 3×3×3, and on the defect's closed shells, with the supercell's 84 sites and one k-point. A closed shell's quasiparticle gives the level with the atoms held, and our own code corrects that for the cell's size, taking its charge as a point. VASP's energy of the relaxation that follows is added where an electron leaves, and subtracted where one arrives. A level that takes several electrons at once is the mean of its steps. These levels weren't converged in the cell's size or checked against measurements, and a d or f level can depend strongly on the functional from which G₀W₀ starts.", "host's_gap_eV": 8.76, "levels": {"(+1/0)": {"r²SCAN's_level_as_percent_of_HSE06's_gap": 32, "G₀W₀'s_level_above_its_valence_band_eV": 2.92, "as_percent_of_its_gap": 33, "steps": [{"from_charge": 1, "to_charge": 0, "G₀W₀'s_level_with_the_atoms_held_eV": 4.05, "r²SCAN's_relaxation_energy_eV": 1.17, "change_in_a_larger_supercell_eV": 0.04}]}}}}, "HSE06": {"method": {"name": "HSE06 supercell at one k-point, with the atoms relaxed from where r²SCAN left them after a search in PBEsol, and also from where the other hybrid did, and corrected for its size, with r²SCAN's changes of energy in a larger supercell of 182 atoms", "program": "Our DFT code, after the semilocal runs in VASP 6.6.1, with our own scripts for the search, the relaxations and the size correction", "known_error": "As it's run here, against 45 measured levels of 3d metals on a site (19 in Si or Ge), this method was 0.18 eV off on average, or 16% of the gap (101% at worst), where guessing mid-gap is 24% off. Any that it didn't find in the gap (7) count as at its edge. That missed our pass mark, since it often mistook the change from one guest to another. As it's run here, 30 levels of 3d metals were 0.18 eV from measured ones on average, or 21% of their mean depth. Any that it didn't find in the gap (5) count as at its edge. The tests of the method as it's run here weren't blind: the calculation, and our rules for which values count, were refined after results on those cases had been seen, though nothing was fitted to them."}, "values": {"host_band_gap_eV": 7.18, "stable_charges": [1, 0, -1, -2], "further_charges_may_be_stable": true, "transition_levels": [{"charges": "+1/0", "above_valence_band_eV": 1.78, "below_conduction_band_eV": 5.4}, {"charges": "0/-1", "above_valence_band_eV": 2.59, "below_conduction_band_eV": 4.59}, {"charges": "-1/-2", "above_valence_band_eV": 7.13, "below_conduction_band_eV": 0.06}], "capture_of_a_carrier": {"charge_before": 0, "captures": "electron", "zero_phonon_line_eV": 4.59, "relaxation_energy_eV": 1.47, "mean_phonon_energy_meV": 81, "huang_rhys_factor": 18.2, "classical_barrier_to_nonradiative_capture_eV": 1.65, "emission_peak_if_radiative_eV": 3.12, "emission_width_at_300_K_eV": 0.85}}}, "DD-RSH-CAM": {"method": {"name": "DD-RSH-CAM supercell at one k-point, with the atoms relaxed from where r²SCAN left them after a search in PBEsol, and also from where the other hybrid did, and corrected for its size, with r²SCAN's changes of energy in a larger supercell of 182 atoms", "program": "Our DFT code, after the semilocal runs in VASP 6.6.1, with our own scripts for the search, the relaxations and the size correction", "known_error": "As it's run here, against 42 measured levels of 3d metals on a site (19 in Si or Ge), this method was 0.23 eV off on average, or 19% of the gap (89% at worst), where guessing mid-gap is 24% off. Any that it didn't find in the gap (7) count as at its edge. That missed our pass mark, since it often mistook the change from one guest to another. It gave no value for 3 more. As it's run here, 27 levels of 3d metals were 0.44 eV from measured ones on average, or 51% of their mean depth. We count that as a miss. Any that it didn't find in the gap (7) count as at its edge. It gave no value for 3 more, which may be the harder ones. The tests of the method as it's run here weren't blind: the calculation, and our rules for which values count, were refined after results on those cases had been seen, though nothing was fitted to them."}, "values": {"host_band_gap_eV": 9.23, "stable_charges": [1, 0, -1], "further_charges_may_be_stable": true, "transition_levels": [{"charges": "+1/0", "above_valence_band_eV": 1.44, "below_conduction_band_eV": 7.8}, {"charges": "0/-1", "above_valence_band_eV": 3.35, "below_conduction_band_eV": 5.88}], "capture_of_a_carrier": {"charge_before": 0, "captures": "electron", "zero_phonon_line_eV": 5.88, "relaxation_energy_eV": 1.24, "mean_phonon_energy_meV": 85, "huang_rhys_factor": 14.7, "classical_barrier_to_nonradiative_capture_eV": 4.32, "emission_peak_if_radiative_eV": 4.64, "emission_width_at_300_K_eV": 0.79}}}}, "agreement": "The functionals r²SCAN, HSE06 and DD-RSH-CAM agree that this defect can turn positive (a donor level) or negative (an acceptor level), but not on its charges: in r²SCAN and DD-RSH-CAM it is stable at a charge of +1, 0 and −1; in HSE06 at +1, 0, −1 and −2. A level counts here however deep it is, and needn't dope the crystal. Further charges may be stable in each. Of the levels that can be compared, (+1/0) differs most: r²SCAN, HSE06 and DD-RSH-CAM put it 32%, 25% and 16% of the way up their gaps, and differ by 16% of the gap. These results aren't independent: the hybrids start from r²SCAN's structures and spins, or from each other's, and try no other charge, and r²SCAN takes HSE06's band edges. At a charge of 0 their spins differ, with a net moment of 1 μB in r²SCAN, 1 μB in HSE06 and 3 μB in DD-RSH-CAM.", "explaining_quantities": {"about": "These are for the first supercell, and the charges that came out stable, except those whose energy is only an estimate. Each functional relaxes from the last one's structure, and stops once it's predicted to gain under 8 meV more (16 in r²SCAN, after its first step), so distances may be a few hundredths of an Å off its own minimum, or still the last one's. One k-point can split bonds that should be equal, by as much as 6% for a soft centre in a narrow gap, and so a splitting of that size doesn't show a real distortion. A guest's move off its site may be false too. Orbitals are Kohn–Sham ones at the supercell's one k-point, which misses the band edges, and count from that functional's own valence-band top with no correction for the cell's charge, so they aren't transition levels. The nearest atoms needn't all be bonded.", "host_band_edges_on_r²SCAN's_structure_with_the_mean_potentials_aligned": {"r²SCAN": {"valence_band_top_eV": 0.0, "conduction_band_bottom_eV": 6.2}, "HSE06": {"valence_band_top_eV": -0.86, "conduction_band_bottom_eV": 6.32}}, "host_static_permittivity_in_r²SCAN_principal_values": [8.0, 8.0, 8.0], "r²SCAN": {"moments_and_shares": "within VASP's atomic spheres", "nearest_atoms_of_the_replaced_atom_Å": {"O": [1.92, 1.92, 1.92, 1.92, 1.92, 1.92]}, "by_charge": {"+1": {"no_atom_moved_in_this_functional": true, "nearest_atoms_Å": {"O": [1.89, 1.89, 1.89, 1.89, 1.89, 1.89]}, "guest_off_its_site_Å": 0.01, "largest_move_of_a_host_atom_Å": 0.03, "the_cell's_moment_μB": 0, "highest_filled_orbital": {"eV": -0.06, "percent_on_the_guest": 0}, "lowest_empty_orbital": {"eV": 1.9, "percent_on_the_guest": 57}}, "0": {"no_atom_moved_in_this_functional": true, "nearest_atoms_Å": {"O": [1.9, 1.9, 1.93, 1.93, 2.05, 2.05]}, "guest_off_its_site_Å": 0.0, "largest_move_of_a_host_atom_Å": 0.14, "the_cell's_moment_μB": 1, "moment_on_the_guest_μB": 0.83, "highest_filled_orbital": {"eV": 1.56, "percent_on_the_guest": 50}, "lowest_empty_orbital": {"eV": 2.29, "percent_on_the_guest": 57}}, "-1": {"no_atom_moved_in_this_functional": true, "nearest_atoms_Å": {"O": [2.05, 2.05, 2.05, 2.05, 2.06, 2.06]}, "guest_off_its_site_Å": 0.0, "largest_move_of_a_host_atom_Å": 0.15, "the_cell's_moment_μB": 2, "moment_on_the_guest_μB": 1.63, "highest_filled_orbital": {"eV": 2.02, "percent_on_the_guest": 53}, "lowest_empty_orbital": {"eV": 5.5, "percent_on_the_guest": 86}}}}, "HSE06": {"moments_and_shares": "Hirshfeld's and Voronoi's, in our DFT code", "nearest_atoms_of_the_replaced_atom_Å": {"O": [1.92, 1.92, 1.92, 1.92, 1.92, 1.92]}, "by_charge": {"+1": {"nearest_atoms_Å": {"O": [1.87, 1.87, 1.87, 1.87, 1.87, 1.87]}, "guest_off_its_site_Å": 0.0, "largest_move_of_a_host_atom_Å": 0.05, "the_cell's_moment_μB": 0, "highest_filled_orbital": {"eV": -0.07, "percent_on_the_guest": 0}, "lowest_empty_orbital": {"eV": 3.42, "percent_on_the_guest": 52}}, "0": {"nearest_atoms_Å": {"O": [1.89, 1.89, 1.92, 1.92, 2.05, 2.05]}, "guest_off_its_site_Å": 0.0, "largest_move_of_a_host_atom_Å": 0.14, "the_cell's_moment_μB": 1, "moment_on_the_guest_μB": 0.85, "highest_filled_orbital": {"eV": 1.05, "percent_on_the_guest": 27}, "lowest_empty_orbital": {"eV": 3.76, "percent_on_the_guest": 53}}, "-1": {"nearest_atoms_Å": {"O": [2.05, 2.05, 2.06, 2.06, 2.06, 2.05]}, "guest_off_its_site_Å": 0.0, "largest_move_of_a_host_atom_Å": 0.15, "the_cell's_moment_μB": 2, "moment_on_the_guest_μB": 1.69, "highest_filled_orbital": {"eV": 1.52, "percent_on_the_guest": 32}, "lowest_empty_orbital": {"eV": 7.6, "percent_on_the_guest": 79}}, "-2": {"nearest_atoms_Å": {"O": [2.09, 2.09, 2.1, 2.1, 2.39, 2.39]}, "guest_off_its_site_Å": 0.0, "largest_move_of_a_host_atom_Å": 0.49, "the_cell's_moment_μB": 1, "moment_on_the_guest_μB": 0.93, "highest_filled_orbital": {"eV": 5.23, "percent_on_the_guest": 84}, "lowest_empty_orbital": {"eV": 8.08, "percent_on_the_guest": 2}}}}, "DD-RSH-CAM": {"moments_and_shares": "Hirshfeld's and Voronoi's, in our DFT code", "nearest_atoms_of_the_replaced_atom_Å": {"O": [1.91, 1.91, 1.91, 1.91, 1.91, 1.91]}, "by_charge": {"+1": {"nearest_atoms_Å": {"O": [1.89, 1.9, 1.9, 1.9, 1.9, 1.9]}, "guest_off_its_site_Å": 0.0, "largest_move_of_a_host_atom_Å": 0.03, "the_cell's_moment_μB": 0, "moment_on_the_guest_μB": -1.03, "highest_filled_orbital": {"eV": 0.01, "percent_on_the_guest": 2}, "lowest_empty_orbital": {"eV": 4.3, "percent_on_the_guest": 29}}, "0": {"nearest_atoms_Å": {"O": [1.96, 1.96, 1.96, 1.96, 1.97, 1.97]}, "guest_off_its_site_Å": 0.0, "largest_move_of_a_host_atom_Å": 0.06, "the_cell's_moment_μB": 3, "moment_on_the_guest_μB": 2.44, "highest_filled_orbital": {"eV": 0.03, "percent_on_the_guest": 1}, "lowest_empty_orbital": {"eV": 7.21, "percent_on_the_guest": 87}}, "-1": {"nearest_atoms_Å": {"O": [2.06, 2.06, 2.06, 2.06, 2.06, 2.06]}, "guest_off_its_site_Å": 0.0, "largest_move_of_a_host_atom_Å": 0.16, "the_cell's_moment_μB": 2, "moment_on_the_guest_μB": 1.8, "highest_filled_orbital": {"eV": 0.91, "percent_on_the_guest": 14}, "lowest_empty_orbital": {"eV": 10.15, "percent_on_the_guest": 1}}}}}, "structure": {"host": {"relaxed_in": "r²SCAN", "relaxed_by": "our DFT code", "origin_choice": 2, "cell": {"a": 8.085}, "sites": [["Mg", "8a", 0.125, 0.125, 0.125], ["Al", "16d", 0.5, 0.5, 0.5], ["O", "32e", 0.2636, 0.2636, 0.2636]], "starting_structure": "a measured one from the Crystallography Open Database"}, "defect_in_r²SCAN": {"supercell_vectors_Å": [[-8.085, -4.042, 4.042], [-4.042, 4.042, 8.085], [-4.042, 8.085, -4.042]], "the_16_nearest_atoms_from_the_guest_by_charge_Å": {"+1": [["O", 0.1, 0.11, 1.88], ["O", 1.88, 0.11, 0.1], ["O", -1.88, -0.1, -0.11], ["O", 0.1, 1.88, 0.1], ["O", -0.11, -1.88, -0.11], ["O", -0.1, -0.11, -1.89], ["Al", 0.0, 2.03, 2.03], ["Al", 2.03, 2.03, 0.0], ["Al", 2.03, 0.0, 2.03], ["Al", -2.04, -2.04, 0.0], ["Al", 0.0, -2.04, -2.04], ["Al", -2.04, 0.0, -2.04], ["O", 1.9, 1.9, 1.9], ["O", -1.9, -1.9, -1.91], ["Mg", 1.03, -3.04, 1.02], ["Mg", -1.03, -1.03, 3.03]], "0": [["O", 0.12, 1.89, 0.12], ["O", -0.13, -1.89, -0.11], ["O", -0.13, -0.11, -1.92], ["O", 0.13, 0.11, 1.92], ["O", 2.04, 0.14, 0.14], ["O", -2.04, -0.14, -0.14], ["Al", -0.01, -2.01, -2.03], ["Al", 0.01, 2.01, 2.03], ["Al", 2.05, 2.0, 0.01], ["Al", 2.04, 0.0, 2.01], ["Al", -2.05, 0.0, -2.01], ["Al", -2.05, -2.0, -0.01], ["O", -1.92, -1.92, -1.92], ["O", 1.91, 1.92, 1.92], ["Mg", 1.01, -3.02, 1.01], ["Mg", -1.02, 3.02, -1.01]], "-1": [["O", -0.16, -2.03, -0.15], ["O", 0.16, 2.03, 0.16], ["O", -2.04, -0.16, -0.16], ["O", 2.04, 0.16, 0.16], ["O", -0.16, -0.16, -2.04], ["O", 0.16, 0.16, 2.04], ["Al", -2.02, -0.02, -2.02], ["Al", 2.02, 0.02, 2.02], ["Al", -0.02, -2.02, -2.03], ["Al", -2.03, -2.02, -0.02], ["Al", 2.02, 2.02, 0.02], ["Al", 0.02, 2.02, 2.03], ["Mg", -3.02, 1.01, 1.0], ["Mg", 3.01, -1.01, -1.01], ["Mg", -1.0, -1.01, 3.02], ["Mg", 1.0, 1.01, -3.02]]}}}, "notes": {"on all the methods": ["Charges from +1 to −2 were calculated, in a supercell of 84 atoms whose images lie 9.9 Å apart. There, at one mean-value k-point, away from Γ, VASP relaxed 54 defect structures with PBEsol, and then, with r²SCAN, the best at each charge that the defect held. A relaxation stops, often at its first step in the second functional, once it is predicted to gain under 4 meV more in the first or 8 meV in the second (16 after its first step), and that gain is counted. One that runs out of steps may have up to 50 meV left. The size correction (after Kumagai and Oba) uses a static permittivity of 8.0. Of the structures in PBEsol, 24 began from random distortions, at charges of +1, 0, −1 and −2. Where PBEsol left other forms near the best there, the lowest few were relaxed in r²SCAN too. Last, four in PBEsol began from the best structure of a nearby charge. That stage found no clearly lower state that is counted.", "Only the nearest neighbours are listed, so longer bonds may be left out.", "Every value leaves out spin–orbit coupling, which in r²SCAN hardly changes the host's gap.", "The host was relaxed with its symmetry kept. On a coarser k-mesh that both codes took, VASP's gap with the supercell's PAW files differs from our DFT code's in HSE06 by −0.018 eV (−0.3%), and in DD-RSH-CAM by −0.079 eV (−0.9%). The conduction-band bottom is set by our DFT code's gap, so depths below it from VASP's cells would change by as much against VASP's own.", "DD-RSH-CAM's share of exact exchange comes from the electronic permittivity in r²SCAN, and wasn't made self-consistent. Fitted to the screening in the random-phase approximation on r²SCAN's bands, its inverse range is 1.50 Å⁻¹.", "The search can still miss a lower structure. In 91 settled defects of a random sample, twelve further random starting structures at each charge that they held lowered the least energy at some Fermi level by over 0.1 eV in 11, in r²SCAN's first supercell. The median of those falls was 0.4 eV (17% of the gap), and the largest 1.9 eV. Counting unstable charges too, 27 of 424 states fell by over 0.1 eV. This record's values include no such further random structures.", "To scale any error here, 0.1 eV is 1.4% of this crystal's gap in HSE06. The tests and other runs of ours that the methods' notes cite mostly used earlier builds of the programs."], "on r²SCAN": ["Aligned by the mean electrostatic potential, HSE06's valence-band top lies 0.86 eV below r²SCAN's, and its conduction-band bottom 0.11 eV above r²SCAN's, whose gap is 6.20 eV with the supercell's settings. Unless it is said below, a deep level stays put while those edges move, so its depth changes by that edge's shift.", "With r²SCAN, VASP also relaxed the states that are stable or nearly so in a larger supercell, of 182 atoms whose images lie 12.8 Å apart, and corrected them likewise. That changed their energies by −0.05 eV at +1, −0.01 eV at 0, −0.03 eV at −1 and −0.12 eV at −2. The results include those changes, while the structures and the relaxation that follows a capture are the first cell's. Any other charge takes the change of the nearest one that was repeated. Counting from the valence-band top, the first cell alone gave (+1/0) at 2.28 eV; (0/−1) at 3.11 eV.", "At a charge of −1, with two unpaired electrons and 83% of the atoms' spin on one Ni, it has 6 O at 2.05 Å, where Al had 6 O at 1.92 Å. At a charge of 0, with one unpaired electron and 77% of the atoms' spin on one Ni, it has 6 O at 1.90 to 2.05 Å, where Al had 6 O at 1.92 Å. At a charge of +1, it has 6 O at 1.89 Å, where Al had 6 O at 1.92 Å.", "At a charge of 0 the defect can capture an electron from the conduction-band bottom, which frees 4.09 eV. The atoms then move, by 1.4 amu^½ Å in mass-weighted distance, and give 1.34 eV to phonons, so the emission peaks at 2.75 eV. Of that relaxation, 0.45 eV is the correction for the cell's size, mostly for the ions' polarisation beyond it. The motion and its forces are only those within the cell. By the forces that set off that motion, the phonons' mean energy is 79 meV, and so the Huang–Rhys factor is 17. That makes the band 0.77 eV wide at half its height in the cold, and 0.80 eV at 300 K. The two states' parabolas cross 1.4 eV up, which is the classical barrier to capture without light. Any error in HSE06's gap passes into these energies. Stiff modes rule the phonons' mean energy, so the Huang–Rhys factor is a lower bound. This isn't the light of a transition within Ni's own d or f shells, which wasn't calculated. In our tests of an earlier version of this method in GaN, emission peaks were 0.15 to 0.9 eV too low, or 4 to 26% of its gap.", "Where Ni has a partly filled d or f shell, its levels are less sure, since r²SCAN misplaces such a shell. The search stops at a charge of −2, though the defect may have room for more electrons. So a level may be missing, and the formation energy too high where the Fermi level is high. Runs beyond it were made, but some didn't settle or moved atoms too far out for this cell.", "These numbers aren't settled, and are only for information. In mid-gap the formation energy came out at −0.10 eV.", "O₂ is taken as no richer than at 1000 K and 1 bar, and all else is at 0 K. With the Fermi level less than 1.92 eV above the valence-band top, or less than 3.69 eV below the conduction-band bottom, its energy is below zero, so it would form until it had pushed the Fermi level back.", "HSE06 often makes so wide a gap too narrow, by a few tenths of an eV or, in the widest, by over 2 eV, so levels may lie further from one edge or both than is given, and one just inside the true gap may be missed. The edges' error also passes into the formation energies of charged states, and of those with a shallow or localised carrier.", "The chemical potentials rest on energies at 0 K in r²SCAN, by our DFT code, of the elements, the host and any competing phases, each relaxed within its symmetry and searched for lower magnetic states in small cells. Those phases were picked from lists of known and predicted crystals by earlier calculations and learned potentials' estimates, so one may have been missed. Unmeasured cells that seem to be only the host with a little of the guest weren't counted.", "The potentials depend on a compound of which our lists have no measured structure. If it isn't really so stable, the defect would usually cost less."], "on HSE06": ["Our DFT code then relaxed the perfect cell and six of the defect's structures in HSE06, on the same lattice. The perfect cell's atoms hardly moved. The valence-band top and the gap of 7.18 eV are HSE06's by our DFT code for the crystal's own cell, whose atoms were relaxed likewise, but on a k-mesh and with its symmetry kept. That hardly changed the gap.", "At each structure's end our DFT code searched for a lower electronic state, with the net spin free. The atoms were held in that search, so it can miss a state that is lower only once they have moved. For the states that count it found none more than 0.03 eV lower.", "At a charge of +1 the defect was also relaxed from the structure and spin that it has in DD-RSH-CAM, which gave no clearly lower state that it holds tightly. At a charge of 0 the defect was also relaxed from the structure and spin that it has in DD-RSH-CAM, which gave no clearly lower state that it holds tightly.", "With r²SCAN, VASP also relaxed the states that are stable or nearly so in a larger supercell, of 182 atoms whose images lie 12.8 Å apart, and corrected them likewise. That changed their energies by −0.05 eV at +1, −0.01 eV at 0, −0.03 eV at −1 and −0.12 eV at −2. HSE06 wasn't run in that cell, and its energies at those charges are given the same changes. Any other charge takes the change of the nearest one that was repeated.", "As the Fermi level rises through the gap, the defect's charge goes from +1 to 0, then −1, then −2. (+1/0) lies 1.78 eV above the valence-band top and 5.40 eV below the conduction-band bottom. (0/−1) lies 2.59 eV above the valence-band top and 4.59 eV below the conduction-band bottom. (−1/−2) lies 7.13 eV above the valence-band top and 0.06 eV below the conduction-band bottom.", "Counting from the valence-band top, the study from r²SCAN's energies, in the same gap, has (+1/0) at 2.32 eV; (0/−1) at 3.09 eV.", "At a charge of −1, with two unpaired electrons and 84% of the atoms' spin on one Ni, it has 6 O at 2.05 Å, where Al had 6 O at 1.92 Å. At a charge of 0, with one unpaired electron and 78% of the atoms' spin on one Ni, it has 6 O at 1.89 to 2.05 Å, where Al had 6 O at 1.92 Å. At a charge of −2, with one unpaired electron and 89% of the atoms' spin on one Ni, it has 6 O at 2.09 to 2.39 Å, where Al had 6 O at 1.92 Å. At a charge of +1, it has 6 O at 1.87 Å, where Al had 6 O at 1.92 Å.", "The defect's own relaxation in HSE06 gained 0.02 eV at +1, 0.01 eV at 0, 0.01 eV at −1 and 0.01 eV at −2.", "At a charge of 0 the defect can capture an electron from the conduction-band bottom, which frees 4.59 eV. The atoms then move, by 1.5 amu^½ Å in mass-weighted distance, and give 1.47 eV to phonons, so the emission peaks at 3.12 eV. Of that relaxation, 0.46 eV is the correction for the cell's size, mostly for the ions' polarisation beyond it. The motion and its forces are only those within the cell. By the forces that set off that motion, the phonons' mean energy is 81 meV, and so the Huang–Rhys factor is 18. That makes the band 0.81 eV wide at half its height in the cold, and 0.85 eV at 300 K. The two states' parabolas cross 1.7 eV up, which is the classical barrier to capture without light. Any error in HSE06's gap passes into these energies. Stiff modes rule the phonons' mean energy, so the Huang–Rhys factor is a lower bound. This isn't the light of a transition within Ni's own d or f shells, which wasn't calculated. This hybrid's light, as it's calculated here, wasn't checked against measurement.", "Where Ni has a partly filled d or f shell, its levels are less sure, since its starting structures and spins come from semilocal functionals, and a hybrid too can misplace such a shell. That near the conduction-band bottom, and at so high a charge, (−1/−2) may not lie in the gap at all, given the error of the correction for the cell's size. The search stops at a charge of −2, though the defect may have room for more electrons. So a level may be missing where the Fermi level is high. Runs beyond it were made, but some didn't settle or moved atoms too far out for this cell.", "HSE06 often makes so wide a gap too narrow, by a few tenths of an eV or, in the widest, by over 2 eV, so levels may lie further from one edge or both than is given, and one just inside the true gap may be missed."], "on DD-RSH-CAM": ["Our DFT code then relaxed the perfect cell and six of the defect's structures in DD-RSH-CAM, on the same lattice. The perfect cell's atoms moved by up to 0.01 Å, which gained 0.05 eV, and the defect's structures were given the same moves beforehand. The valence-band top and the gap of 9.24 eV are DD-RSH-CAM's by our DFT code for the crystal's own cell, whose atoms were relaxed likewise, but on a k-mesh and with its symmetry kept. That narrowed the gap by 0.02 eV. DD-RSH-CAM's share of exact exchange falls from 100% at short range to 34% at long range, which is the inverse of the crystal's electronic permittivity, and is half way between at 0.3 Å.", "At each structure's end our DFT code searched for a lower electronic state, with the net spin free. The atoms were held in that search, so it can miss a state that is lower only once they have moved. At a charge of +1 the state that counts is that search's, with opposed moments and no net spin, and lies 0.11 eV below the state with no net spin from which the search began, which is part of its gain on relaxing. At a charge of 0 the state that counts is that search's, with three unpaired electrons, and lies 0.49 eV below the state with one unpaired electron from which the search began, which is part of its gain on relaxing.", "At a charge of +1 the defect was also relaxed from the structure and spin that it has in HSE06, which gave no clearly lower state that it holds tightly. At a charge of 0 the defect was also relaxed from the structure and spin that it has in HSE06, which gave no clearly lower state that it holds tightly.", "With r²SCAN, VASP also relaxed the states that are stable or nearly so in a larger supercell, of 182 atoms whose images lie 12.8 Å apart, and corrected them likewise. That changed their energies by −0.05 eV at +1, −0.01 eV at 0, −0.03 eV at −1 and −0.12 eV at −2. DD-RSH-CAM wasn't run in that cell, and its energies at those charges are given the same changes. Any other charge takes the change of the nearest one that was repeated.", "As the Fermi level rises through the gap, the defect's charge goes from +1 to 0, then −1. (+1/0) lies 1.44 eV above the valence-band top and 7.80 eV below the conduction-band bottom. (0/−1) lies 3.35 eV above the valence-band top and 5.88 eV below the conduction-band bottom.", "Counting from the valence-band top, the study from r²SCAN's energies, in HSE06's gap of 7.2 eV, has (+1/0) at 2.32 eV; (0/−1) at 3.09 eV. That puts (+1/0) 4.86 eV and (0/−1) 4.09 eV below HSE06's conduction-band bottom.", "At a charge of −1, with two unpaired electrons and 90% of the atoms' spin on one Ni, it has 6 O at 2.06 Å, where Al had 6 O at 1.91 Å. At a charge of 0, with three unpaired electrons and 81% of the atoms' spin on one Ni, it has 6 O at 1.96 Å, where Al had 6 O at 1.91 Å. At a charge of +1, it has 6 O at 1.90 Å, where Al had 6 O at 1.91 Å.", "The defect's own relaxation in DD-RSH-CAM gained 0.18 eV at +1, 0.51 eV at 0, 0.02 eV at −1 and 0.07 eV at −2.", "At a charge of 0 the defect can capture an electron from the conduction-band bottom, which frees 5.88 eV. The atoms then move, by 1.2 amu^½ Å in mass-weighted distance, and give 1.24 eV to phonons, so the emission peaks at 4.64 eV. Of that relaxation, 0.48 eV is the correction for the cell's size, mostly for the ions' polarisation beyond it. The motion and its forces are only those within the cell. By the forces that set off that motion, the phonons' mean energy is 85 meV, and so the Huang–Rhys factor is 15. That makes the band 0.76 eV wide at half its height in the cold, and 0.79 eV at 300 K. The two states' parabolas cross 4.3 eV up, which is the classical barrier to capture without light. Any error in DD-RSH-CAM's gap passes into these energies. Stiff modes rule the phonons' mean energy, so the Huang–Rhys factor is a lower bound. This isn't the light of a transition within Ni's own d or f shells, which wasn't calculated. This hybrid's light, as it's calculated here, wasn't checked against measurement.", "Where Ni has a partly filled d or f shell, its levels are less sure, since its starting structures and spins come from semilocal functionals, and a hybrid too can misplace such a shell. The search stops at a charge of −2, though the defect may have room for more electrons. So a level may be missing where the Fermi level is high. Runs beyond it were made, but some didn't settle or moved atoms too far out for this cell.", "In our tests on oxides of Zn, Cd or main-group metals, DD-RSH-CAM's gap was usually wider than the measured one, in nine of them by 0.7 eV on average. So this gap may be too wide, and levels may lie nearer one edge or both than is given."]}, "run_times": ["HSE06 single point, with a search for lower states, in our DFT code, 2 runs (84 atoms): 163 to 267 s each on 8 vCPUs (AMD EPYC).", "HSE06 relaxation, with a search for lower states, in our DFT code, 7 runs (84 atoms): 75 to 1,430 s each on 8 vCPUs (AMD EPYC, Intel Xeon).", "HSE06 band edges of the host in our DFT code (14 atoms): 12 s on 16 vCPUs (AMD EPYC).", "HSE06 relaxation of the host's own cell in our DFT code (14 atoms): 20 s on 8 vCPUs (AMD EPYC).", "HSE06 band edges of the host in our DFT code (14 atoms): 80 s on 8 vCPUs (Intel Xeon).", "DD-RSH-CAM single point, with a search for lower states, in our DFT code, 2 runs (84 atoms): 335 to 472 s each on 8 vCPUs (AMD EPYC).", "DD-RSH-CAM relaxation, with a search for lower states, in our DFT code, 7 runs (84 atoms): 305 to 6,183 s each on 8 vCPUs (AMD EPYC, Intel Xeon).", "DD-RSH-CAM band edges of the host in our DFT code (14 atoms): 18 s on 16 vCPUs (AMD EPYC).", "DD-RSH-CAM relaxation of the host's own cell in our DFT code (14 atoms): 108 s on 8 vCPUs (Intel Xeon).", "DD-RSH-CAM band edges of the host in our DFT code (14 atoms): 52 s on 8 vCPUs (AMD EPYC).", "HSE06 single point of a reference in our DFT code, 2 runs (1 atoms): 11 to 104 s each on 8 vCPUs (AMD EPYC).", "r²SCAN single point, with a search for lower states, in our DFT code, 4 runs (84 atoms): 34 to 148 s each on 8 vCPUs (AMD EPYC, Intel Xeon).", "r²SCAN single point of a reference in our DFT code, 2 runs (1 atoms): 3 to 5 s each on 8 vCPUs (AMD EPYC).", "G₀W₀ of the host in our DFT code (14 atoms): 7 s on 16 vCPUs (AMD EPYC).", "G₀W₀ of a doped supercell in our DFT code (84 atoms): 60 s on 16 vCPUs (AMD EPYC)."]}